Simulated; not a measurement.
{"formula": "La5Sc4", "space_group": "I4/mmm", "property": "plasma frequency and Fermi velocity", "method": {"name": "r²SCAN", "program": "The DFT code and BoltzTraP2 26.3.1", "known_error": "In our tests on 28 metals, its plasma frequencies missed the measured ones by 13% in the median and were mostly too high, most of all in the magnets Fe and FeSn, at 1.7 and 2.6 times the measured."}, "notes": ["BoltzTraP2 interpolated the bands from 513 irreducible k-points. The sums over the Fermi surface are at 300 K, without spin–orbit coupling. The plasma frequency is Drude's, unscreened. All electrons are taken to have one mean free path λ, which isn't calculated. Correlations that make electrons heavier are left out.", "These are the figures of the magnetic order that is given, and can change much with that order.", "The remaining notes are on the crystal's structure and ground state.", "r²SCAN can give a metal moments that are too large, or that the real one lacks, and can choose the wrong order."], "values": {"plasma_frequency_eV": 2.78, "rms_fermi_velocity_1e5_m_per_s": 2.61, "resistivity_times_mean_free_path_1e-16_ohm_m2": 18.0, "lowest_plasma_frequency_eV": 2.49, "highest_plasma_frequency_eV": 3.3, "resistivity_times_mean_free_path_along_best_axis_1e-16_ohm_m2": 13.4, "resistivity_times_mean_free_path_along_worst_axis_1e-16_ohm_m2": 21.8, "spin_polarisation_of_current_percent": 11}, "structure": {"cell": {"a": 10.755, "c": 4.967}, "sites": [["La", "2a", 0, 0, 0], ["La", "8h", 0.332, 0.332, 0], ["Sc", "8i", 0.3507, 0, 0]], "relaxed_in": "r²SCAN", "starting_structure": "a calculated one from the Alexandria database"}, "ground_state": {"method": "r²SCAN", "program": "dft", "energy_above_hull_meV_per_atom": 84, "magnetic_order": "ferrimagnetic"}, "notes_on_the_results": {"notes": ["The plasma frequency is 2.49 eV in the ab plane and 3.30 along c, with a root mean square of 2.78.", "The resistivity times λ is 21.8 × 10⁻¹⁶ Ω m² in the ab plane and 13.4 along c, with a harmonic mean of 18.0.", "The mean plasma frequency is 2.07 eV for the majority spin and 1.86 eV for the minority spin, which add in squares. In these sums the two spins have 0.73 and 0.66 states per eV and atom, with root-mean-square velocities of 2.67 and 2.53 × 10⁵ m/s. With one relaxation time, the current's spin polarisation is 11%, in favour of the majority spin."]}, "run_times": {"this_property": ["r²SCAN single point with band energies, 7 runs (9 atoms, 320 k-points, spin-polarised): from 23 s (bands at 110 k-points) to 89 s (bands at 320 k-points) on 16 vCPUs, summing to 7.4 min.", "BoltzTraP2, band interpolation and Boltzmann transport, 4 runs (9 atoms): from 4 s (21 bands, 42 irreducible k-points) to 7 s (23 bands, 513 irreducible k-points) on 4 vCPUs (AMD EPYC), summing to 19 s.", "Together these used 2.0 vCPU-hours."]}}